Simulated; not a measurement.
{"formula": "ScMnSi", "space_group": "P-62m", "property": "Raman spectrum", "method": {"name": "harmonic modes at Γ, from force constants by displacements in r²SCAN", "program": "The DFT code, with our own scripts for the modes and their symmetries", "known_error": "In our tests on 8 metals, half of 23 measured Raman lines were met within 2.1%, but three were 13 to 15% off."}, "notes": ["Only a few kinds of bond are examined in naming a mode's motion, so it may also stretch others.", "The lines' areas aren't calculated.", "The magnetic order has less symmetry than the atoms, and the modes are averaged over its domains, so any splitting that it causes is left out.", "Scattering by magnons is left out.", "The k-points can move a metal's low modes far: in our tests a denser mesh raised one by half in one metal, and made a large imaginary one real in another.", "The remaining notes are on the crystal's structure and ground state.", "A real form can lie above another if it is made at high pressure or temperature. DFT can also misrank two forms, as r²SCAN puts rutile above anatase, and hcp Co above bcc.", "r²SCAN can give a metal moments that are too large, or that the real one lacks, and can choose the wrong order.", "r²SCAN's large moments on Mn made several metals' volumes over 5% too large in our tests."], "caution": "Some of these results are doubtful; see the notes after them.", "values": {"lines_allowed_by_symmetry": 10, "strongest_line_cm-1": null, "strongest_line_percent_of_area": null, "strongest_line_efficiency_1e-9_per_cm_per_sr": null, "total_efficiency_1e-9_per_cm_per_sr": null, "lines": [{"frequency_cm-1": 182, "symmetry": "E′", "kinetic_energy_and_motion": "Sc 46%, Mn 30%, Si 24%"}, {"frequency_cm-1": 183, "symmetry": "A1′", "kinetic_energy_and_motion": "Sc 89%"}, {"frequency_cm-1": 187, "symmetry": "E′", "kinetic_energy_and_motion": "Mn 55%, Sc 28%, Si 17%"}, {"frequency_cm-1": 187, "symmetry": "E″", "kinetic_energy_and_motion": "Mn 97%"}, {"frequency_cm-1": 214, "symmetry": "E′", "kinetic_energy_and_motion": "Sc 50%, Mn 48%"}, {"frequency_cm-1": 224, "symmetry": "E″", "kinetic_energy_and_motion": "Sc 97%"}, {"frequency_cm-1": 241, "symmetry": "A1′", "kinetic_energy_and_motion": "Mn 89%"}, {"frequency_cm-1": 291, "symmetry": "E′", "kinetic_energy_and_motion": "Si 74%, Sc 24%; stretches Mn–Si"}, {"frequency_cm-1": 316, "symmetry": "E′", "kinetic_energy_and_motion": "Si 76%; stretches Mn–Si"}, {"frequency_cm-1": 322, "symmetry": "E′", "kinetic_energy_and_motion": "Si 85%; stretches Mn–Si"}], "optical_modes_by_where_symmetry_allows_them": {"Raman": "2A1′ + 2E″", "infrared": "3A2″", "Raman and infrared": "6E′", "neither Raman nor infrared": "A1″ + 2A2′"}}, "structure": {"cell": {"a": 6.592, "c": 3.935}, "sites": [["Sc", "3f", 0.4218, 0, 0], ["Mn", "3g", 0.7607, 0, 0.5], ["Si", "1a", 0, 0, 0], ["Si", "2d", "1/3", "2/3", 0.5]], "relaxed_in": "r²SCAN", "starting_structure": "a calculated one from the Materials Project"}, "ground_state": {"method": "r²SCAN", "program": "dft", "energy_above_hull_meV_per_atom": 8, "magnetic_order": "antiferromagnetic"}, "notes_on_the_results": {"notes": ["In r²SCAN the crystal has no gap, so any laser would be in resonance.", "A separate calculation of its harmonic spectrum, by frozen waves, found no imaginary mode at its own wavevectors.", "The remaining notes are on the crystal's structure and ground state.", "The crystal lies 8 meV per atom above another structure of this formula, one built by analogy with a form of ScFeSi, in space group Pnma.", "A non-collinear magnetic order, of which none was calculated, is likely to be lower.", "In its magnetic order, a distortion strains the crystal by up to 0.3% and shifts atoms by up to 0.02 Å, which is averaged out in the structure that is given."]}, "run_times": {"this_property": ["r²SCAN finite-difference Γ-point phonons with their ground state (18 atoms, 324 k-points, spin-polarised): 1.8 h on 16 vCPUs (AMD EPYC)."]}}